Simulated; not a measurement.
{"formula": "Nb5B6", "space_group": "Cmmm", "property": "orbital make-up of the electronic states", "method": {"name": "r²SCAN, with Löwdin's projections of the states", "program": "our DFT code", "known_error": "In our tests on 61 crystals, our DFT code and VASP agreed within 0.05 eV on a centre and 1 point on a share nine times in ten, but another choice of orbitals often changes a share by 10 to 60% of itself, and typically moves a centre by 0.1 eV, or by 0.3 for an early metal's d and 0.7 for a metal's p."}, "notes": ["Our DFT code projects the states on free atoms' orbitals, made orthogonal by Löwdin's method, and our own script averages over energy, so counts and shares are approximate.", "A shell's centre is the mean energy of the middle 80% of its filled states, over all its element's atoms, and its marks are the means around their 10% and 90% points. Its count includes its share of the bonds, so a formally empty shell has one too.", "Energies are from the Fermi level, and states are counted down to −17 eV. A shell may have gaps between its marks, so its centre is a mean and needn't be a level. Weight in a distant band can pull a mark far out, and the centre too.", "Densities of states are of both spins, and are converged to about 5%, except beside narrow peaks and in dips. Those at the Fermi level are averaged over about 0.1 eV, so beside a steep edge they take in its tail.", "The rest of the states lies in shells that aren't named, such as most elements' outer s, or in no orbital, as between the atoms. Most metals' empty p shells aren't projected on, so their neighbours' counts and shares take in part of that weight."], "structure": {"cell": {"a": 3.155, "b": 22.804, "c": 3.304}, "sites": [["Nb", "2a", 0, 0, 0], ["Nb", "4i", 0, 0.3858, 0], ["Nb", "4j", 0, 0.1943, 0.5], ["B", "4i", 0, 0.2726, 0], ["B", "4j", 0, 0.0818, 0.5], ["B", "4j", 0, 0.4604, 0.5]], "relaxed_in": "r²SCAN", "starting_structure": "a calculated one from the Materials Project"}, "values": {"filled_shells": {"Nb 4d": {"electrons_per_atom": 4.1, "centre_eV": -3.44, "lower_mark_eV": -7.8, "upper_mark_eV": -1.1}, "B 2p": {"electrons_per_atom": 2.5, "centre_eV": -4.94, "lower_mark_eV": -9.2, "upper_mark_eV": -2.4}}, "states_at_the_fermi_level_per_eV_per_atom": 0.27, "mean_states_per_eV_per_atom_in_ranges_from_the_fermi_level": {"−1.5 to 0 eV": 0.21, "−0.3 to 0 eV": 0.24, "0 to 0.3 eV": 0.31, "0 to 1.5 eV": 0.36}, "shares_at_the_fermi_level_percent": {"Nb 4d": 85, "B 2p": 13, "the rest": 3}, "states_at_the_fermi_level_per_eV_per_atom_of_its_element": {"Nb 4d": 0.5, "B 2p": 0.062}}, "ground_state": {"method": "r²SCAN", "program": "our DFT code", "energy_above_hull_meV_per_atom": 0, "magnetic_order": "none"}, "notes_on_the_results": {"notes": ["Within 1.5 eV of the Fermi level the density of states, per eV and atom and averaged over about 0.1 eV, is highest (0.41) at the upper end of that range. Within 1.5 eV of the Fermi level it is lowest (0.14) at −0.75 eV."]}, "run_times": {"this_property": ["Our DFT code, r²SCAN single point with density of states (11 atoms, 11×11×11 k-mesh, 8,820-point k-mesh for the density of states): 29 s on 16 vCPUs (AMD EPYC)."]}}